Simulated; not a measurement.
{"formula": "Ba8Sb5Cl", "space_group": "I-4", "property": "effective masses", "method": {"name": "r²SCAN+rVV10 without spin–orbit coupling or phonons, as the bare bands' conductivity masses, averaged over each edge's carriers at 300 K", "program": "The DFT code and BoltzTraP2 26.3.1", "known_error": "In our tests against HSE06 with spin–orbit coupling, r²SCAN's mean masses were 8% off for the electrons of 12 semiconductors and 13% off for the holes of nine, which were mostly too light."}, "notes": ["A carrier's mass is the harmonic mean over directions.", "The distance to the next band is the least at one k-point, among the states within 0.1 eV of the edge.", "Spin–orbit coupling on its heavy atoms can change the masses markedly.", "Spin–orbit coupling splits a degenerate valence top, and can make the holes' density-of-states mass lighter.", "The remaining notes are on the crystal's structure and ground state.", "Without spin–orbit coupling, a narrow gap in r²SCAN+rVV10 of a compound of Sb, Te, Hg or Tl can be too wide as well as too narrow.", "With spin–orbit coupling a gap in r²SCAN+rVV10 is usually too narrow, so it needn't be nearer the real one than the gap without."], "structure": {"cell": {"a": 10.369, "c": 10.441}, "sites": [["Ba", "8g", 0.0727, 0.1771, 0.301], ["Ba", "8g", 0.074, 0.3175, 0.9357], ["Sb", "2a", 0, 0, 0], ["Sb", "8g", 0.1279, 0.2482, 0.6206], ["Cl", "2c", 0, 0.5, 0.25]], "relaxed_in": "r²SCAN+rVV10", "starting_structure": "a calculated one from the Alexandria database"}, "values": {"electron_mass_mₑ": 0.59, "electron_masses_by_direction_mₑ": {"in the ab plane": 1.2, "along c": 0.29}, "electron_density_of_states_mass_mₑ": 0.68, "effective_density_of_conduction_states_at_300_K_per_cm3": 1.4e+19, "conduction_bottom_at": "Γ", "distance_to_the_next_conduction_band_eV": 0.08, "hole_mass_mₑ": 0.77, "hole_masses_by_direction_mₑ": {"in the ab plane": 0.71, "along c": 0.93}, "hole_density_of_states_mass_mₑ": 1.6, "effective_density_of_valence_states_at_300_K_per_cm3": 4.8e+19, "valence_top_at": "Γ", "distance_to_the_next_valence_band_eV": 0.0}, "ground_state": {"method": "r²SCAN+rVV10", "program": "dft", "energy_above_hull_meV_per_atom": 17, "magnetic_order": "none"}, "notes_on_the_results": {"notes": ["Two bands meet at the valence top, to within 5 meV."]}, "run_times": {"this_property": ["r²SCAN+rVV10 single point with band energies, 6 runs (14 atoms, 3×3×3 k-mesh): from 23 s (bands at 18 k-points) to 1.9 min (bands at 320 k-points) on 16 vCPUs (Intel Xeon), summing to 7.2 min.", "r²SCAN+rVV10 single point with band energies (14 atoms, 3×3×3 k-mesh, bands at 1 k-point): 11 s on 4 vCPUs (Intel Xeon).", "BoltzTraP2, band interpolation and Boltzmann transport (14 atoms, 9 bands, 477 irreducible k-points): 9 s on 4 vCPUs (Intel Xeon).", "Together these used 1.9 vCPU-hours."]}}